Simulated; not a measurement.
{"formula": "Mg2C3", "space_group": "C2/m", "property": "elastic stiffness", "method": {"name": "r²SCAN, from the stresses under strains of about 1% with the atoms relaxed, at 0 K", "program": "dft", "known_error": "In our tests of r²SCAN on semiconductors and insulators without moments, the bulk modulus was typically 6% from the measured one (167 crystals), and the shear modulus 4%, mostly too high (57)."}, "notes": ["The constants are the independent ones, in Voigt's notation, with x along a and y in the plane of a and b.", "The first three moduli are a polycrystal's, as Hill's means of Reuss's and Voigt's bounds, and they give the sound speeds and the Debye temperature. The hydrostatic bulk modulus is a single crystal's, in the limit of zero pressure. The minimum conductivity is Cahill's estimate of what vibrations alone would carry in the same solid fully disordered, at high temperature, and isn't the crystal's.", "An elastically stable crystal can still have unstable vibrations.", "The remaining notes are on the crystal's structure and ground state.", "The gap in r²SCAN is typically 20 to 30% too narrow, by our tests."], "caution": "Some of these results are doubtful; see the notes after them.", "values": {"bulk_modulus_GPa": 117, "shear_modulus_GPa": 68.8, "young_modulus_GPa": 173, "poisson_ratio": 0.25, "elastically_stable": true, "elastic_constants_GPa": {"C11": 179, "C12": 74.7, "C13": 106, "C22": 182, "C23": 54.9, "C33": 250, "C44": 69.2, "C55": 106, "C66": 104, "C15": 1.7, "C25": -16.7, "C35": 93.5, "C46": -7.3}, "density_g_per_cm3": 2.59, "hydrostatic_bulk_modulus_GPa": 113, "bulk_modulus_bounds_GPa": [113, 120], "shear_modulus_bounds_GPa": [56.7, 80.9], "universal_anisotropy_index": 2.2, "bulk_over_shear_modulus": 1.7, "young_moduli_along_x_y_z_GPa": [107, 142, 102], "linear_compressibilities_along_x_y_z_per_TPa": [2.38, 3.39, 3.06], "longitudinal_sound_speed_km_per_s": 8.97, "transverse_sound_speed_km_per_s": 5.15, "mean_sound_speed_km_per_s": 5.72, "debye_temperature_K": 770, "minimum_lattice_thermal_conductivity_W_per_m_K": 2.2}, "measured": ["Measured: bulk modulus 103 GPa (β, monoclinic).", "Measured: bulk modulus 103 GPa (powder, X-ray diffraction in a diamond anvil cell).", "Measured: density 2.58 g/cm³ (β, monoclinic)."], "structure": {"cell": {"a": 4.773, "b": 4.678, "c": 5.011, "beta": 104.31}, "sites": [["Mg", "4i", 0.3082, 0, 0.6984], ["C", "2a", 0, 0, 0], ["C", "4i", 0.1957, 0, 0.2386]], "relaxed_in": "r²SCAN", "starting_structure": "a calculated one from the Materials Cloud three-dimensional crystals database, as copied in the data set Massive Atomic Diversity"}, "ground_state": {"method": "r²SCAN", "program": "dft", "energy_above_hull_meV_per_atom": 112, "magnetic_order": "none"}, "notes_on_the_results": {"notes": ["The crystal is so anisotropic that its polycrystal's shear modulus, and what follows from that, is only a rough guide.", "The remaining notes are on the crystal's structure and ground state.", "Another structure of this formula, one from the Materials Project in space group Pnnm, lies 53 meV per atom below the crystal."]}, "run_times": {"this_property": ["r²SCAN relaxation in a fixed cell for the elastic constants, 5 runs (5 atoms, 360 k-points): from 7 s (1 step) to 11 s (6 steps) on 4 vCPUs, summing to 46 s.", "r²SCAN relaxation in a fixed cell for the elastic constants, 4 runs (5 atoms, 360 k-points): from 6 s to 14 s (both of those: 5 steps) on 16 vCPUs, summing to 39 s.", "Together these used 13 vCPU-minutes."]}}